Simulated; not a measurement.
{"series": "Selective deposition: a molecule's loss from a layer of SiMe₃(NHSiMe₃) [hexamethyldisilazane] on each surface, by heat", "what_changes": "the surface", "about": "These values are gathered from the members' own records, and the series may have further members that aren't given here. A pair of members is compared in the methods that have both. The methods disagree on it if two put it in opposite orders, each by more than any stated margin, and it's otherwise too close to tell if one is within that margin. Signs are counted likewise. A percentage is null where the mean size is within the margin. Agreement between methods doesn't show that they're right.", "quantities": [{"quantity": "the energy of the fastest reaction's top, from the reactants, in eV", "methods_and_checks": ["Each member is the first loss from one small, full layer, of a molecule from its better-held half (or of the nearest pairs, for a disulfide). A molecule's going back as it came is left out of the losses by heat. Which sorts were searched depends on what lies near those molecules, such as a proton of the face's, so a difference between members may be their packings' doing. A lower path, or another reaction altogether, may exist. Plane-wave PAW DFT on slabs in the DFT code. Learned potentials proposed the structures, r²SCAN+rVV10 converged them, and any other method is a single point on those. Energies have no zero-point terms. The fastest of the searched reactions is taken for each member, by transition-state theory at 250 °C and 10 Pa, so its sort can change along the series. No rate can exceed the gas's collisions with a site. A star marks what is bound to the surface, and an amorphous face is one small patch, whose sites may not be typical. A product can fall back until its by-product leaves, or until a further step uses it up, which is assumed to take a second. An H atom that splits off an arriving molecule on a metal is assumed not to return. This method's transition states missed our check against measurements: r²SCAN+rVV10 put 18 of 19, mostly of small molecules on silicon and metals, lower against the gas than experiments do, and was off by 0.38 eV on average (76% of their mean size, or 3.7 decades in a rate at 250 °C), and rev-vdW-DF2 by 0.30 eV (59%). A second check judged r²SCAN+rVV10's mean errors by pass marks that we fixed beforehand. Its measurements are mostly of small molecules, and its desorptions mostly of weakly bound ones, near 200 K. The 55 free-energy barriers to desorption from metals were 22% off, mostly too high, which passes, but is no better than guessing one value for all (rev-vdW-DF2 was 30% off, mostly too low, and misses). Without Au and Ag r²SCAN+rVV10's error is 32%, which would miss. The 31 on bare oxides and graphite were 18% off, which passes (rev-vdW-DF2 was 29% off, and misses). The 20 prefactors of desorption were 1.5 decades off, mostly too high, which only just passes, but is no better than guessing one value for all. The 16 free-energy barriers to a first reaction on metals were 26% off, mostly too low, which misses (rev-vdW-DF2 was 26% off, mostly too low, and misses). The 14 free-energy barriers to a layer's decomposition on metals were 51% off, mostly too high, which misses, and is no better than guessing one value for all (rev-vdW-DF2 was 50% off, and misses). The worst was four times too high, in a perfect layer that left its fragments no free site, and 3 more layers gave no value. The 10 chances that a precursor reacts at a collision were 4.2 decades off, too high in 8, which misses, and is no better than guessing one value for all (rev-vdW-DF2 was 4.0 decades off, too high in 8, and misses). About half of those references are our estimates from the dose that saturates a face, whereas the calculation is for its best site. The 12 chances that H₂ or CH₄ reacts at a collision with a metal were 1.6 decades off, too high in 12, which passes (rev-vdW-DF2 was 1.0 decades off, too high in 10, and passes). The 43 full layers' densities were 27% off, which misses. On metals the outcome was right for 42 of 43 molecules that react on heating, and 18 of 27 that leave whole, which misses. Another 5 of its slowest cases hadn't ended. No rate was checked for a precursor of Mo, Ru or Hf, on a native oxide, or for any precursor on a layer. These are calculated steps on ideal slabs, and no forecast of whether or where a film grows, even where the methods agree. A rule that we built on such steps called 22 of 50 published cases of selective deposition rightly (44%), where always saying “no selectivity” gets 25."], "members": [{"member": "amorphous Al₂O₃ with 7.2 OH per nm²", "note": "C₃H₉OSi* + H* → C₃H₁₀OSi. In r²SCAN+rVV10 its products lie 0.95 eV above that top, which can matter more to its rate.", "r²SCAN+rVV10": 0.47, "rev-vdW-DF2": 0.38, "optB88-vdW": 0.4, "HSE06-D3(BJ)": 0.49, "ωB97M-V": 0.55}, {"member": "amorphous HfO₂ with 6.7 OH per nm²", "note": "C₃H₉OSi* + H* → C₃H₁₀OSi. In r²SCAN+rVV10 its products lie 1.48 eV above that top, which can matter more to its rate.", "r²SCAN+rVV10": 0.8, "rev-vdW-DF2": 0.73, "optB88-vdW": 0.74, "HSE06-D3(BJ)": 0.8, "ωB97M-V": 0.88}, {"member": "amorphous SiO₂ with 4.1 OH per nm²", "note": "C₃H₉OSi* + H* → C₃H₁₀OSi. Its top has no imaginary vibration among the atoms that were moved, so it's very flat, or needs more of the face to move. In r²SCAN+rVV10 its products lie 0.68 eV above that top, which can matter more to its rate. The step C₃H₉OSi* + H* → C₃H₁₀OSi uses up a cell's 2 remaining acidic H, so by itself it can take at most 2 of its 4 molecules, and only thins the layer. The layer is crowded, in that its weakest molecule gains 0.4 eV less than a lone one in r²SCAN+rVV10. Any one molecule's loss can relieve that, so a fast loss may only thin the layer.", "r²SCAN+rVV10": 1.49, "rev-vdW-DF2": 1.4, "optB88-vdW": 1.46, "HSE06-D3(BJ)": 1.59, "ωB97M-V": 1.52}, {"member": "bare Mo(110)", "note": "C₃H₁₀NSi* → CH₃* + C₂H₇NSi*. Its cell is the wider one. In C₃H₁₀NSi* → CH₃* + C₂H₇NSi* nothing was followed to the gas. Its products lie where the path ended, which may be far above their lowest places. So the molecule may decompose nearly as fast as it crosses that top. Only the scission of one of each molecule's Si–C bonds was searched. Its other bonds may part far sooner.", "r²SCAN+rVV10": 0.85, "rev-vdW-DF2": 0.86, "optB88-vdW": 1.04}, {"member": "bare Ru(0001)", "note": "C₆H₁₈NSi₂* → CH₂* + C₅H₁₆NSi₂*. Its cell is the wider one. In C₆H₁₈NSi₂* → CH₂* + C₅H₁₆NSi₂* nothing was followed to the gas. Its products lie where the path ended, which may be far above their lowest places. So the molecule may decompose nearly as fast as it crosses that top. Only the scission of one of each molecule's Si–C bonds was searched. Its other bonds may part far sooner.", "r²SCAN+rVV10": 0.15, "rev-vdW-DF2": 0.14, "optB88-vdW": 0.2}, {"member": "bare TiN(100)", "note": "C₆H₁₈NSi₂* → CH₃* + C₅H₁₅NSi₂*. Its top has no imaginary vibration among the atoms that were moved, so it's very flat, or needs more of the face to move. Its saddle is very loose, or another motion's. Its cell is the wider one. In C₆H₁₈NSi₂* → CH₃* + C₅H₁₅NSi₂* nothing was followed to the gas. Its products lie where the path ended, which may be far above their lowest places. So the molecule may decompose nearly as fast as it crosses that top. Only the scission of one of each molecule's Si–C bonds was searched. Its other bonds may part far sooner.", "r²SCAN+rVV10": 1.55, "rev-vdW-DF2": 1.56, "optB88-vdW": 1.63}, {"member": "bare W(110)", "note": "C₆H₁₈NSi₂* → CH₂* + C₅H₁₆NSi₂*. Its cell is the wider one. In C₆H₁₈NSi₂* → CH₂* + C₅H₁₆NSi₂* nothing was followed to the gas. Its products lie where the path ended, which may be far above their lowest places. So the molecule may decompose nearly as fast as it crosses that top. Of the layer's molecules, 1 broke further as it was packed. Only the others were tried, and the best held of those where the better-held half has none. Only the scission of one of each molecule's Si–C bonds was searched. Its other bonds may part far sooner.", "r²SCAN+rVV10": 0.12, "rev-vdW-DF2": 0.16, "optB88-vdW": 0.24}], "agreement": {"margin": 0.03, "all methods": {"on_each_member's_sign": {"agree": 7, "disagree": 0}, "on_each_pair's_order": {"agree": 20, "disagree": 0, "too_close_to_tell": 1}}, "rev-vdW-DF2 against r²SCAN+rVV10": {"on_each_member's_sign": {"agree": 7, "disagree": 0}, "on_each_pair's_order": {"agree": 20, "disagree": 0, "too_close_to_tell": 1}, "mean_difference": -0.0286, "mean_absolute_difference_as_percent_of_the_mean_size": 5.9, "mean_absolute_difference_in_changes_between_members_as_percent_of_their_mean_size": 9.1}, "optB88-vdW against r²SCAN+rVV10": {"on_each_member's_sign": {"agree": 7, "disagree": 0}, "on_each_pair's_order": {"agree": 20, "disagree": 0, "too_close_to_tell": 1}, "mean_difference": 0.04, "mean_absolute_difference_as_percent_of_the_mean_size": 11.0, "mean_absolute_difference_in_changes_between_members_as_percent_of_their_mean_size": 17.0}, "HSE06-D3(BJ) against r²SCAN+rVV10": {"on_each_member's_sign": {"agree": 3, "disagree": 0}, "on_each_pair's_order": {"agree": 3, "disagree": 0}, "mean_difference": 0.04, "mean_absolute_difference_as_percent_of_the_mean_size": 4.3, "mean_absolute_difference_in_changes_between_members_as_percent_of_their_mean_size": 9.8}, "ωB97M-V against r²SCAN+rVV10": {"on_each_member's_sign": {"agree": 3, "disagree": 0}, "on_each_pair's_order": {"agree": 3, "disagree": 0}, "mean_difference": 0.0633, "mean_absolute_difference_as_percent_of_the_mean_size": 6.9, "mean_absolute_difference_in_changes_between_members_as_percent_of_their_mean_size": 4.9}}}, {"quantity": "the fastest reaction's effective free-energy barrier G at 250 °C, in eV, such that its rate for a site is (kT/h) exp(−G/kT)", "methods_and_checks": ["Each member is the first loss from one small, full layer, of a molecule from its better-held half (or of the nearest pairs, for a disulfide). A molecule's going back as it came is left out of the losses by heat. Which sorts were searched depends on what lies near those molecules, such as a proton of the face's, so a difference between members may be their packings' doing. A lower path, or another reaction altogether, may exist. Plane-wave PAW DFT on slabs in the DFT code. Learned potentials proposed the structures, r²SCAN+rVV10 converged them, and any other method is a single point on those. Energies have no zero-point terms. The fastest of the searched reactions is taken for each member, by transition-state theory at 250 °C and 10 Pa, so its sort can change along the series. No rate can exceed the gas's collisions with a site. A star marks what is bound to the surface, and an amorphous face is one small patch, whose sites may not be typical. A product can fall back until its by-product leaves, or until a further step uses it up, which is assumed to take a second. An H atom that splits off an arriving molecule on a metal is assumed not to return. This method's transition states missed our check against measurements: r²SCAN+rVV10 put 18 of 19, mostly of small molecules on silicon and metals, lower against the gas than experiments do, and was off by 0.38 eV on average (76% of their mean size, or 3.7 decades in a rate at 250 °C), and rev-vdW-DF2 by 0.30 eV (59%). A second check judged r²SCAN+rVV10's mean errors by pass marks that we fixed beforehand. Its measurements are mostly of small molecules, and its desorptions mostly of weakly bound ones, near 200 K. The 55 free-energy barriers to desorption from metals were 22% off, mostly too high, which passes, but is no better than guessing one value for all (rev-vdW-DF2 was 30% off, mostly too low, and misses). Without Au and Ag r²SCAN+rVV10's error is 32%, which would miss. The 31 on bare oxides and graphite were 18% off, which passes (rev-vdW-DF2 was 29% off, and misses). The 20 prefactors of desorption were 1.5 decades off, mostly too high, which only just passes, but is no better than guessing one value for all. The 16 free-energy barriers to a first reaction on metals were 26% off, mostly too low, which misses (rev-vdW-DF2 was 26% off, mostly too low, and misses). The 14 free-energy barriers to a layer's decomposition on metals were 51% off, mostly too high, which misses, and is no better than guessing one value for all (rev-vdW-DF2 was 50% off, and misses). The worst was four times too high, in a perfect layer that left its fragments no free site, and 3 more layers gave no value. The 10 chances that a precursor reacts at a collision were 4.2 decades off, too high in 8, which misses, and is no better than guessing one value for all (rev-vdW-DF2 was 4.0 decades off, too high in 8, and misses). About half of those references are our estimates from the dose that saturates a face, whereas the calculation is for its best site. The 12 chances that H₂ or CH₄ reacts at a collision with a metal were 1.6 decades off, too high in 12, which passes (rev-vdW-DF2 was 1.0 decades off, too high in 10, and passes). The 43 full layers' densities were 27% off, which misses. On metals the outcome was right for 42 of 43 molecules that react on heating, and 18 of 27 that leave whole, which misses. Another 5 of its slowest cases hadn't ended. No rate was checked for a precursor of Mo, Ru or Hf, on a native oxide, or for any precursor on a layer. These are calculated steps on ideal slabs, and no forecast of whether or where a film grows, even where the methods agree. A rule that we built on such steps called 22 of 50 published cases of selective deposition rightly (44%), where always saying “no selectivity” gets 25."], "members": [{"member": "amorphous Al₂O₃ with 7.2 OH per nm²", "note": "C₃H₉OSi* + H* → C₃H₁₀OSi. In r²SCAN+rVV10 its products lie 0.95 eV above that top, which can matter more to its rate. In r²SCAN+rVV10 that rate is 10^6.2 s⁻¹.", "r²SCAN+rVV10": 0.7, "rev-vdW-DF2": 0.46, "optB88-vdW": 0.7, "HSE06-D3(BJ)": 0.82, "ωB97M-V": 0.78}, {"member": "amorphous HfO₂ with 6.7 OH per nm²", "note": "C₃H₉OSi* + H* → C₃H₁₀OSi. In r²SCAN+rVV10 its products lie 1.48 eV above that top, which can matter more to its rate. In r²SCAN+rVV10 that rate is 10^-2.9 s⁻¹.", "r²SCAN+rVV10": 1.65, "rev-vdW-DF2": 1.39, "optB88-vdW": 1.62, "HSE06-D3(BJ)": 1.68, "ωB97M-V": 1.73}, {"member": "amorphous SiO₂ with 4.1 OH per nm²", "note": "C₃H₉OSi* + H* → C₃H₁₀OSi. Its top has no imaginary vibration among the atoms that were moved, so it's very flat, or needs more of the face to move. In r²SCAN+rVV10 its products lie 0.68 eV above that top, which can matter more to its rate. In r²SCAN+rVV10 that rate is 10^-1.4 s⁻¹. The step C₃H₉OSi* + H* → C₃H₁₀OSi uses up a cell's 2 remaining acidic H, so by itself it can take at most 2 of its 4 molecules, and only thins the layer. The layer is crowded, in that its weakest molecule gains 0.4 eV less than a lone one in r²SCAN+rVV10. Any one molecule's loss can relieve that, so a fast loss may only thin the layer.", "r²SCAN+rVV10": 1.5, "rev-vdW-DF2": 1.4, "optB88-vdW": 1.5, "HSE06-D3(BJ)": 1.61, "ωB97M-V": 1.53}, {"member": "bare Mo(110)", "note": "C₃H₁₀NSi* → CH₃* + C₂H₇NSi*. In r²SCAN+rVV10 that rate is 10^4.9 s⁻¹. Its cell is the wider one. In C₃H₁₀NSi* → CH₃* + C₂H₇NSi* nothing was followed to the gas. Its products lie where the path ended, which may be far above their lowest places. So the molecule may decompose nearly as fast as it crosses that top. Only the scission of one of each molecule's Si–C bonds was searched. Its other bonds may part far sooner.", "r²SCAN+rVV10": 0.85, "rev-vdW-DF2": 0.9, "optB88-vdW": 1.09}, {"member": "bare Ru(0001)", "note": "C₆H₁₈NSi₂* → CH₂* + C₅H₁₆NSi₂*. No value is given, since a reaction is crossed far faster than any lasts, so that the rate would rest on what happens next. Its cell is the wider one. In C₆H₁₈NSi₂* → CH₂* + C₅H₁₆NSi₂* nothing was followed to the gas. Its products lie where the path ended, which may be far above their lowest places. So the molecule may decompose nearly as fast as it crosses that top. Only the scission of one of each molecule's Si–C bonds was searched. Its other bonds may part far sooner."}, {"member": "bare TiN(100)", "note": "C₆H₁₈NSi₂* → CH₃* + C₅H₁₅NSi₂*. Its top has no imaginary vibration among the atoms that were moved, so it's very flat, or needs more of the face to move. Its saddle is very loose, or another motion's. No value is given, since a reaction is crossed far faster than any lasts, so that the rate would rest on what happens next. Its cell is the wider one. In C₆H₁₈NSi₂* → CH₃* + C₅H₁₅NSi₂* nothing was followed to the gas. Its products lie where the path ended, which may be far above their lowest places. So the molecule may decompose nearly as fast as it crosses that top. Only the scission of one of each molecule's Si–C bonds was searched. Its other bonds may part far sooner."}, {"member": "bare W(110)", "note": "C₆H₁₈NSi₂* → CH₂* + C₅H₁₆NSi₂*. No value is given, since a reaction is crossed far faster than any lasts, so that the rate would rest on what happens next. Its cell is the wider one. In C₆H₁₈NSi₂* → CH₂* + C₅H₁₆NSi₂* nothing was followed to the gas. Its products lie where the path ended, which may be far above their lowest places. So the molecule may decompose nearly as fast as it crosses that top. Of the layer's molecules, 1 broke further as it was packed. Only the others were tried, and the best held of those where the better-held half has none. Only the scission of one of each molecule's Si–C bonds was searched. Its other bonds may part far sooner."}], "agreement": {"margin": 0.05, "all methods": {"on_each_member's_sign": {"agree": 4, "disagree": 0}, "on_each_pair's_order": {"agree": 5, "disagree": 0, "too_close_to_tell": 1}}, "rev-vdW-DF2 against r²SCAN+rVV10": {"on_each_member's_sign": {"agree": 4, "disagree": 0}, "on_each_pair's_order": {"agree": 5, "disagree": 0, "too_close_to_tell": 1}, "mean_difference": -0.138, "mean_absolute_difference_as_percent_of_the_mean_size": 13.8, "mean_absolute_difference_in_changes_between_members_as_percent_of_their_mean_size": 30.6}, "optB88-vdW against r²SCAN+rVV10": {"on_each_member's_sign": {"agree": 4, "disagree": 0}, "on_each_pair's_order": {"agree": 6, "disagree": 0}, "mean_difference": 0.0525, "mean_absolute_difference_as_percent_of_the_mean_size": 5.7, "mean_absolute_difference_in_changes_between_members_as_percent_of_their_mean_size": 23.1}, "HSE06-D3(BJ) against r²SCAN+rVV10": {"on_each_member's_sign": {"agree": 3, "disagree": 0}, "on_each_pair's_order": {"agree": 3, "disagree": 0}, "mean_difference": 0.0867, "mean_absolute_difference_as_percent_of_the_mean_size": 6.8, "mean_absolute_difference_in_changes_between_members_as_percent_of_their_mean_size": 9.5}, "ωB97M-V against r²SCAN+rVV10": {"on_each_member's_sign": {"agree": 3, "disagree": 0}, "on_each_pair's_order": {"agree": 3, "disagree": 0}, "mean_difference": 0.0633, "mean_absolute_difference_as_percent_of_the_mean_size": 4.9, "mean_absolute_difference_in_changes_between_members_as_percent_of_their_mean_size": 5.3}}}]}